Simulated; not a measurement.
{"formula": "NbVWMo", "space_group": "F-43m", "property": "orbital make-up of the electronic states", "method": {"name": "r²SCAN, with Löwdin's projections of the states", "program": "our DFT code", "known_error": "In our tests on 61 crystals, our DFT code and VASP agreed within 0.05 eV on a centre and 1 point on a share nine times in ten, but another choice of orbitals often changes a share by 10 to 60% of itself, and typically moves a centre by 0.1 eV, or by 0.3 for an early metal's d and 0.7 for a metal's p."}, "notes": ["Our DFT code projects the states on free atoms' orbitals, made orthogonal by Löwdin's method, and our own script averages over energy, so counts and shares are approximate.", "A shell's centre is the mean energy of the middle 80% of its filled states, over all its element's atoms, and its marks are the means around their 10% and 90% points. Its count includes its share of the bonds, so a formally empty shell has one too.", "Energies are from the Fermi level, and states are counted down to −17 eV. A shell may have gaps between its marks, so its centre is a mean and needn't be a level. Weight in a distant band can pull a mark far out, and the centre too.", "Densities of states are of both spins, and are converged to about 5%, except beside narrow peaks and in dips. Those at the Fermi level are averaged over about 0.1 eV, so beside a steep edge they take in its tail.", "The rest of the states lies in shells that aren't named, such as most elements' outer s, or in no orbital, as between the atoms. Most metals' empty p shells aren't projected on, so their neighbours' counts and shares take in part of that weight.", "These states are calculated without spin–orbit coupling, which would split W 5d."], "structure": {"cell": {"a": 6.294}, "sites": [["Nb", "4a", 0, 0, 0], ["V", "4c", 0.25, 0.25, 0.25], ["W", "4b", 0.5, 0.5, 0.5], ["Mo", "4d", 0.75, 0.75, 0.75]], "relaxed_in": "r²SCAN", "starting_structure": "a calculated one from the Alexandria database"}, "values": {"filled_shells": {"Nb 4d": {"electrons_per_atom": 4.3, "centre_eV": -2.07, "lower_mark_eV": -4.2, "upper_mark_eV": -0.4}, "V 3d": {"electrons_per_atom": 3.9, "centre_eV": -1.34, "lower_mark_eV": -3.4, "upper_mark_eV": -0.2}, "W 5d": {"electrons_per_atom": 4.9, "centre_eV": -2.23, "lower_mark_eV": -3.9, "upper_mark_eV": -0.6}, "Mo 4d": {"electrons_per_atom": 5.3, "centre_eV": -2.34, "lower_mark_eV": -4.1, "upper_mark_eV": -0.7}}, "states_at_the_fermi_level_per_eV_per_atom": 0.76, "mean_states_per_eV_per_atom_in_ranges_from_the_fermi_level": {"−1.5 to 0 eV": 1.33, "−0.3 to 0 eV": 1.07, "0 to 0.3 eV": 0.56, "0 to 1.5 eV": 0.5}, "shares_at_the_fermi_level_percent": {"V 3d": 37, "Nb 4d": 20, "Mo 4d": 14, "W 5d": 13, "the rest": 16}, "states_at_the_fermi_level_per_eV_per_atom_of_its_element": {"Nb 4d": 0.6, "V 3d": 1.12, "W 5d": 0.4, "Mo 4d": 0.42}}, "ground_state": {"method": "r²SCAN", "program": "our DFT code", "energy_above_hull_meV_per_atom": 39, "magnetic_order": "none"}, "notes_on_the_results": {"notes": ["Within 1.5 eV of the Fermi level the density of states, per eV and atom and averaged over about 0.1 eV, is highest (1.63) at −0.75 eV. It stays above half of that from −1.53 to −0.03 eV, which reaches beyond those 1.5 eV. Within 1.5 eV of the Fermi level it is lowest (0.36) at +1.20 eV."]}, "run_times": {"this_property": ["Our DFT code, r²SCAN single point with density of states (4 atoms, 10×10×10 k-mesh, 18×18×18 k-mesh for the density of states): 20 s on 4 vCPUs (AMD EPYC)."]}}